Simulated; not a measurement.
{"formula": "Bi4MnS7", "space_group": "C2/m", "property": "surface energy and band edges", "of": {"face": "(3 1 -1)", "termination": "S, with Bi at 0.26 Å beneath it as cut"}, "method": {"name": "r²SCAN on a slab, with HSE06 for the band edges that are marked so", "program": "dft", "known_error": "Magnets with a gap are untested, and on ten faces of other crystals ionisation energies were on average 0.8 eV too low in r²SCAN and 0.4 eV off in HSE06, and up to 1.7 and 1.1 too low."}, "notes": ["The slab was started in the crystal's magnetic order, and no other was tried at the face.", "The band edges are the crystal's own, and leave out the face's states in the gap.", "The moments are sizes, for each element's outermost atoms, however deep those lie. Each is within a sphere whose radius is about 0.4 of its atom's shortest bond, so a change in that bond at the face changes the value by that alone.", "The cut breaks 7.8 Bi–S (2.72 to 3.02 Å) and 2.0 Mn–S (2.72 Å) bonds per nm², for the two new faces together.", "The slab's atoms weren't shaken in DFT, so any distortion that orders the orbitals at the face may have been missed. In our tests with a U on six faces whose ions have a choice of orbitals, shaking lowered two surface energies, by 12 and 23%.", "The slab is bare and stoichiometric. A learned potential (PET-OMat) chose its cut and starting positions, from which r²SCAN relaxed it, with its middle held. A reconstruction may have been missed.", "The remaining notes are on the crystal's structure and ground state.", "A non-collinear magnetic order, of which none was calculated, may be lower.", "The ground state's two gaps alone don't show whether spin–orbit coupling has inverted the bands.", "Without spin–orbit coupling, the gap in r²SCAN of a compound of Pb, Bi or Po can be far wider than the real one, as it is in PbTe and Bi₂Te₃.", "With spin–orbit coupling a gap in r²SCAN is usually too narrow, unless the bands are inverted, so it needn't be nearer the real one than the gap without.", "r²SCAN can choose the wrong magnetic order, or give one to a crystal that really has none."], "caution": "Some of these results are doubtful; see the notes after them.", "structure": {"cell": {"a": 12.923, "b": 3.978, "c": 11.99, "beta": 104.75}, "sites": [["Bi", "4i", 0.1204, 0, 0.4257], ["Bi", "4i", 0.3198, 0, 0.1595], ["Mn", "2a", 0, 0, 0], ["S", "2d", 0, 0.5, 0.5], ["S", "4i", 0.0317, 0, 0.8051], ["S", "4i", 0.2566, 0, 0.6403], ["S", "4i", 0.3516, 0, 0.9524]], "relaxed_in": "r²SCAN", "starting_structure": "a measured one from the Crystallography Open Database", "slab": {"atoms": 72, "thickness_A": 17.5, "surface_cell": {"a": 8.79, "b": 12.25, "gamma": 108.3}}}, "values": {"surface_energy_J_per_m2": 0.29, "ionisation_energy_eV": 4.86, "electron_affinity_eV": 3.78, "ionisation_energy_hse06_eV": 5.34, "electron_affinity_hse06_eV": 3.73, "gap_at_face_eV": 0.89, "filled_surface_states_above_valence_top_eV": 0.19, "tensile_surface_stress_averaged_over_directions_N_per_m": 0.1, "outer_atoms_move_out_from_slab_middle_A": {"S": -0.05}, "moment_within_spheres_of_topmost_atoms_μB": {"Mn": 4.23}, "their_moment_within_spheres_in_the_crystal_μB": {"Mn": 4.3}}, "ground_state": {"method": "r²SCAN", "program": "dft", "energy_above_hull_meV_per_atom": 7, "magnetic_order": "antiferromagnetic"}, "notes_on_the_results": {"notes": ["The surface stress isn't converged with thickness: a thinner slab gives -0.2 N/m.", "The values leave out spin–orbit coupling, which takes the crystal's gap from 1.08 to 0.39 eV, and can move both band edges. If it inverts the bands, the real face may have states that cross the gap."]}, "run_times": {"this_property": ["The learned potential PET-OMat, first guess at the structure, which DFT may not use (24 atoms): 9 s on 4 vCPUs (Intel Xeon).", "The learned potential PET-OMat, screening and relaxations of candidate slabs, 4 runs: from 8 s (at most 96 atoms) to 5.2 min (at most 96 atoms, 13 faces) on 16 vCPUs (Intel Xeon), summing to 8.2 min.", "r²SCAN single point, 11 runs (spin-polarised): from 12 s (24 atoms, 3×3×3 k-mesh) to 2.8 min (144 atoms, 4 k-points, cell with vacuum) on 16 vCPUs (AMD EPYC), summing to 9.9 min.", "r²SCAN single point (24 atoms, 4 k-points, spin-polarised, cell with vacuum): 26 s on 4 vCPUs (AMD EPYC).", "r²SCAN single point (216 atoms, 4 k-points, spin-polarised, cell with vacuum): 5.2 min on 32 vCPUs (Intel Xeon).", "r²SCAN relaxation in a fixed cell, 5 runs (spin-polarised, cell with vacuum): from 42 s (24 atoms, 9 k-points, 5 steps) to 6.5 min (144 atoms, 2 k-points, 6 steps) on 16 vCPUs (AMD EPYC), summing to 13 min.", "r²SCAN relaxation in a fixed cell (216 atoms, 2 k-points, spin-polarised, cell with vacuum, 9 steps): 7.6 min on 32 vCPUs (AMD EPYC).", "r²SCAN single point with band energies, 3 runs (spin-polarised): from 9 s (24 atoms, 18 k-points, bands at 1 k-point) to 4.4 min (72 atoms, 6 k-points, bands at 17 k-points, cell with vacuum) on 16 vCPUs (AMD EPYC), summing to 6.8 min.", "r²SCAN single point with band energies (216 atoms, 4 k-points, bands at 10 k-points, spin-polarised, cell with vacuum): 21 min on 32 vCPUs (Intel Xeon).", "HSE06 single point with band energies (24 atoms, 18 k-points, bands at 2 k-points, spin-polarised): 41 s on 32 vCPUs (AMD EPYC).", "HSE06 single point, 2 runs (spin-polarised, cell with vacuum): 6.9 min (24 atoms, 4 k-points) and 24 min (48 atoms, 2 k-points) on 16 vCPUs (AMD EPYC).", "HSE06 single point, out of memory (144 atoms, 2 k-points, spin-polarised, cell with vacuum): 18 s on 16 vCPUs (AMD EPYC).", "Together these used 37 vCPU-hours.", "These runs were for 3 cuts of its faces together."]}}